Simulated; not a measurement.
{"formula": "NbSb2", "space_group": "C2/m", "property": "surface energy and work function", "of": {"face": "(0 0 1)", "termination": "Sb, with Nb at 1.99 Å beneath it as cut"}, "method": {"name": "r²SCAN on a slab", "program": "dft", "known_error": "In our r²SCAN tests, work functions were 0.2 eV too low on average and up to 0.7 (37 faces of 16 crystals), and five elements' mean surface energies within 21% of measurement; compounds' are untested."}, "notes": ["The surface stress is rough: in our test on one face of a metal, it went from 0.8 to 1.9 N/m with the mesh and the thickness.", "The cut breaks 15.9 Sb–Sb (2.81 to 3.05 Å) and 10.6 Nb–Sb (2.91 Å) bonds per nm², for the two new faces together.", "The slab is bare and stoichiometric. A learned potential (PET-OMat) chose its cut and starting positions, from which r²SCAN relaxed it. A reconstruction may have been missed, and no other thickness was tried.", "The values leave out spin–orbit coupling."], "caution": "The crystal's structure or ground state is in some doubt; see the notes after the results.", "structure": {"cell": {"a": 10.283, "b": 3.677, "c": 8.401, "beta": 120.07}, "sites": [["Nb", "4i", 0.1519, 0, 0.1907], ["Sb", "4i", 0.1489, 0, 0.5355], ["Sb", "4i", 0.4047, 0, 0.1093]], "relaxed_in": "r²SCAN", "starting_structure": "a measured one from the Crystallography Open Database", "slab": {"atoms": 12, "thickness_A": 14.5, "surface_cell": {"a": 3.68, "b": 5.46, "gamma": 109.7}}}, "values": {"surface_energy_J_per_m2": 1.23, "work_function_eV": 4.82, "tensile_surface_stress_averaged_over_directions_N_per_m": 2.6, "outer_atoms_move_out_from_slab_middle_A": {"Sb": -0.37}}, "ground_state": {"method": "r²SCAN", "program": "dft", "energy_above_hull_meV_per_atom": 0, "magnetic_order": "none"}, "notes_on_the_results": {"notes": ["The remaining notes are on the crystal's structure and ground state.", "Learned potentials relaxed some other structures of this formula and put them higher, and DFT didn't calculate them, so one may still be lower."]}, "run_times": {"this_property": ["The learned potential PET-OMat, first guess at the structure, which DFT may not use (6 atoms): 9 s on 4 vCPUs (AMD EPYC).", "The learned potential PET-OMat, screening and relaxations of candidate slabs, 3 runs (at most 112 atoms): from 38 s (1 face) to 94 s (13 faces) on 16 vCPUs, summing to 2.9 min.", "r²SCAN relaxation in a fixed cell, 3 runs (cell with vacuum, 6 steps): from 18 s (12 atoms, 100 k-points) to 40 s (24 atoms, 40 k-points) on 16 vCPUs (AMD EPYC), summing to 84 s.", "r²SCAN single point, 6 runs: from 21 s (12 atoms, 225 k-points, cell with vacuum) to 34 s (24 atoms, 90 k-points, cell with vacuum) on 16 vCPUs (AMD EPYC), summing to 2.8 min.", "Together these used 1.9 vCPU-hours.", "These runs were for 3 cuts of its faces together."]}}